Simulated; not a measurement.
{"series": "H beside an impurity on one Si site of Si (at Si86) in a stack of Al₂O₃ on Si(001), by the impurity", "what_changes": "the impurity", "about": "These values are gathered from the members' own records, and the series may have further members that aren't given here. A pair of members is compared in the methods that have both. The methods disagree on it if two put it in opposite orders, each by more than any stated margin, and it's otherwise too close to tell if one is within that margin. Signs are counted likewise. A percentage is null where the mean size is within the margin. Agreement between methods doesn't show that they're right.", "quantities": [{"quantity": "the binding energy against the free atoms or radicals, in eV, with the Fermi level at mid-gap in Si", "methods_and_checks": ["Plane-wave PAW DFT, with waves that fade out about a cutoff of 510 eV and end at 561, the one k-point (¼, ¼, ¼) and 0.01 eV of Gaussian smearing. The meta-GGA r²SCAN and the screened hybrid HSE06 each relaxed all the atoms, at a fixed lattice. The learned potential PET-MAD proposed the forms. Each defect is in its lowest held charge, and a group such as OH is whole unless a note says otherwise. A layer's band edges are calculated apart, in the same functional on a k-mesh, and lined up by the potential at its inner atoms. They are the bulk material's, and lack a thin layer's confinement, though a monolayer's are those of the lone sheet. A crystal's have r²SCAN's shift from spin–orbit coupling, which nothing else has, and a glass's lie in the tails of its bands. Against 10 measured activation energies of H₂'s reaction with dangling bonds and of the H's loss, with zero-point terms, HSE06 was 0.35 eV off on average (16% of their size). That missed our marks, but beat predicting no change between like cases. The others' mean misses were: HISS 0.36 eV (17%), r²SCAN 0.39 eV (18%). At the Si and Ge of a channel, its barriers counted from H₂ in the gas were on average 0.33 eV too low (21%), and its energies to free an H atom 0.48 eV too high (18%). Some of the measured barriers count from H₂ dissolved in the oxide, which could move that first error by 0.1 eV (6%) either way. Those are all in Si, SiGe, SiC or SiO₂, and no other material's, passivant's or step's energy was checked. r²SCAN's anharmonic X–H stretches were on average 2.6% from 12 measured ones, some of them on free surfaces. That failed our check, as it did no better between like cases than predicting no change. Against 10 measured levels of dangling bonds at Si and SiC under SiO₂, HSE06 was 0.58 eV off on average (28% of the gap). That failed our check, as it did no better between like cases than predicting no change. On Si its +1/0 levels were on average 0.31 eV too low (28%), and its 0/−1 levels 0.13 eV too high (12%). On SiC those of a C adatom over a second-layer C, which may not be the measured centre, were 2.01 eV too high (62%). Against 46 measured levels of main-group defects in bulk crystals, placed in the middle of such stacks' channels, HSE06 gave a value for 43, and was 0.13 eV off on average (7% of the gap). That missed our marks, but beat predicting no change between like cases. Against 24 measured levels of transition metals placed likewise, HSE06 was 0.18 eV off on average (13% of the gap). That passed our check. Against 9 measured levels in insulators, which are less surely assigned, HSE06 gave a value for 7, and was 0.54 eV off on average (8% of the insulator's calculated gap), mostly too low. That missed our marks, but beat predicting no change between like cases. Against 36 measured valence offsets at insulators, HSE06 was 0.73 eV off on average (36% of their size), mostly too low. That missed our marks, but beat predicting no change between like cases. HSE06's isotropic hyperfine couplings were a median of 22% from 9 measured ones. That missed our marks, but beat predicting no change between like cases. For Al₂O₃ on Si(001), the HSE06 barrier for holes from Si into amorphous Al₂O₃, as a mean over its interfaces, is 0.44 eV (14%) under the median of 4 laboratories' measurements, which span 0.8 eV. For Al₂O₃ on Si(001), the HSE06 barrier for electrons from the valence edge of Si into amorphous Al₂O₃, as a mean over its interfaces, is 0.74 eV (22%) under the median of 2 laboratories' measurements. On Al₂O₃ on Si(001): The disorder of so small a cell leaves a built-in field of about 0.7 V/nm in the film, in HSE06, which shifts its levels with depth."], "members": [{"member": "N", "note": "In HSE06's charge 0 the passivant isn't bonded to N256, as it is in the rest. A level between the two sorts moves the passivant, which may have a barrier. Bare: In HSE06 these atoms have left their sites in the clean stack, by up to 2.0 Å: in charge +1, Si94. The energies and levels of such a charge include that rearrangement. Bare: In charge +1 the atoms ended in different forms in HSE06 and r²SCAN, so part of their difference is one of structure. Bare: In HSE06's charge +1 the defect's rebonding has left Si98 short of a bond, about 5 Å away and 0.8 Å into the Si from interface 1, the upper (001) face of Si under Al₂O₃. A carrier on such an atom counts as staying at the defect, but the place given doesn't follow it there.", "HSE06": 3.06, "HISS": 3.1, "r²SCAN": 3.05}, {"member": "P", "note": "At mid-gap HSE06 has the charge +1 when bare, and 0 with the passivant. In HSE06's charge +2 and 0 the passivant isn't bonded to P256, as it is in the rest. A level between the two sorts moves the passivant, which may have a barrier. Bare: In HSE06 these atoms have left their sites in the clean stack, by up to 2.5 Å: in charge +1, O107. The energies and levels of such a charge include that rearrangement. Bare: In charge +1 the atoms ended in different forms in HSE06 and r²SCAN, so part of their difference is one of structure. Bare: In HSE06's charge +1 the stack has rebonded well beyond the defect, and an atom over 5 Å away has moved by over 1 Å. Its energy and levels include that rearrangement.", "r²SCAN": 1.67}]}, {"quantity": "the energy that passivation takes up, in eV, with atoms exchanged with their elements and the Fermi level at mid-gap in Si", "methods_and_checks": ["Plane-wave PAW DFT, with waves that fade out about a cutoff of 510 eV and end at 561, the one k-point (¼, ¼, ¼) and 0.01 eV of Gaussian smearing. The meta-GGA r²SCAN and the screened hybrid HSE06 each relaxed all the atoms, at a fixed lattice. The learned potential PET-MAD proposed the forms. Each defect is in its lowest held charge, and a group such as OH is whole unless a note says otherwise. A layer's band edges are calculated apart, in the same functional on a k-mesh, and lined up by the potential at its inner atoms. They are the bulk material's, and lack a thin layer's confinement, though a monolayer's are those of the lone sheet. A crystal's have r²SCAN's shift from spin–orbit coupling, which nothing else has, and a glass's lie in the tails of its bands. Against 10 measured activation energies of H₂'s reaction with dangling bonds and of the H's loss, with zero-point terms, HSE06 was 0.35 eV off on average (16% of their size). That missed our marks, but beat predicting no change between like cases. The others' mean misses were: HISS 0.36 eV (17%), r²SCAN 0.39 eV (18%). At the Si and Ge of a channel, its barriers counted from H₂ in the gas were on average 0.33 eV too low (21%), and its energies to free an H atom 0.48 eV too high (18%). Some of the measured barriers count from H₂ dissolved in the oxide, which could move that first error by 0.1 eV (6%) either way. Those are all in Si, SiGe, SiC or SiO₂, and no other material's, passivant's or step's energy was checked. r²SCAN's anharmonic X–H stretches were on average 2.6% from 12 measured ones, some of them on free surfaces. That failed our check, as it did no better between like cases than predicting no change. Against 10 measured levels of dangling bonds at Si and SiC under SiO₂, HSE06 was 0.58 eV off on average (28% of the gap). That failed our check, as it did no better between like cases than predicting no change. On Si its +1/0 levels were on average 0.31 eV too low (28%), and its 0/−1 levels 0.13 eV too high (12%). On SiC those of a C adatom over a second-layer C, which may not be the measured centre, were 2.01 eV too high (62%). Against 46 measured levels of main-group defects in bulk crystals, placed in the middle of such stacks' channels, HSE06 gave a value for 43, and was 0.13 eV off on average (7% of the gap). That missed our marks, but beat predicting no change between like cases. Against 24 measured levels of transition metals placed likewise, HSE06 was 0.18 eV off on average (13% of the gap). That passed our check. Against 9 measured levels in insulators, which are less surely assigned, HSE06 gave a value for 7, and was 0.54 eV off on average (8% of the insulator's calculated gap), mostly too low. That missed our marks, but beat predicting no change between like cases. Against 36 measured valence offsets at insulators, HSE06 was 0.73 eV off on average (36% of their size), mostly too low. That missed our marks, but beat predicting no change between like cases. HSE06's isotropic hyperfine couplings were a median of 22% from 9 measured ones. That missed our marks, but beat predicting no change between like cases. For Al₂O₃ on Si(001), the HSE06 barrier for holes from Si into amorphous Al₂O₃, as a mean over its interfaces, is 0.44 eV (14%) under the median of 4 laboratories' measurements, which span 0.8 eV. For Al₂O₃ on Si(001), the HSE06 barrier for electrons from the valence edge of Si into amorphous Al₂O₃, as a mean over its interfaces, is 0.74 eV (22%) under the median of 2 laboratories' measurements. On Al₂O₃ on Si(001): The disorder of so small a cell leaves a built-in field of about 0.7 V/nm in the film, in HSE06, which shifts its levels with depth."], "members": [{"member": "N", "note": "In HSE06's charge 0 the passivant isn't bonded to N256, as it is in the rest. A level between the two sorts moves the passivant, which may have a barrier. Bare: In HSE06 these atoms have left their sites in the clean stack, by up to 2.0 Å: in charge +1, Si94. The energies and levels of such a charge include that rearrangement. Bare: In charge +1 the atoms ended in different forms in HSE06 and r²SCAN, so part of their difference is one of structure. Bare: In HSE06's charge +1 the defect's rebonding has left Si98 short of a bond, about 5 Å away and 0.8 Å into the Si from interface 1, the upper (001) face of Si under Al₂O₃. A carrier on such an atom counts as staying at the defect, but the place given doesn't follow it there.", "HSE06": -0.8, "HISS": -0.84, "r²SCAN": -0.72}, {"member": "P", "note": "At mid-gap HSE06 has the charge +1 when bare, and 0 with the passivant. In HSE06's charge +2 and 0 the passivant isn't bonded to P256, as it is in the rest. A level between the two sorts moves the passivant, which may have a barrier. Bare: In HSE06 these atoms have left their sites in the clean stack, by up to 2.5 Å: in charge +1, O107. The energies and levels of such a charge include that rearrangement. Bare: In charge +1 the atoms ended in different forms in HSE06 and r²SCAN, so part of their difference is one of structure. Bare: In HSE06's charge +1 the stack has rebonded well beyond the defect, and an atom over 5 Å away has moved by over 1 Å. Its energy and levels include that rearrangement.", "r²SCAN": 0.67}]}, {"quantity": "the level +1/0 with the passivant, in eV over the valence edge of Si", "methods_and_checks": ["Plane-wave PAW DFT, with waves that fade out about a cutoff of 510 eV and end at 561, the one k-point (¼, ¼, ¼) and 0.01 eV of Gaussian smearing. The meta-GGA r²SCAN and the screened hybrid HSE06 each relaxed all the atoms, at a fixed lattice. The learned potential PET-MAD proposed the forms. Each defect is in its lowest held charge, and a group such as OH is whole unless a note says otherwise. A layer's band edges are calculated apart, in the same functional on a k-mesh, and lined up by the potential at its inner atoms. They are the bulk material's, and lack a thin layer's confinement, though a monolayer's are those of the lone sheet. A crystal's have r²SCAN's shift from spin–orbit coupling, which nothing else has, and a glass's lie in the tails of its bands. Against 10 measured activation energies of H₂'s reaction with dangling bonds and of the H's loss, with zero-point terms, HSE06 was 0.35 eV off on average (16% of their size). That missed our marks, but beat predicting no change between like cases. The others' mean misses were: HISS 0.36 eV (17%), r²SCAN 0.39 eV (18%). At the Si and Ge of a channel, its barriers counted from H₂ in the gas were on average 0.33 eV too low (21%), and its energies to free an H atom 0.48 eV too high (18%). Some of the measured barriers count from H₂ dissolved in the oxide, which could move that first error by 0.1 eV (6%) either way. Those are all in Si, SiGe, SiC or SiO₂, and no other material's, passivant's or step's energy was checked. r²SCAN's anharmonic X–H stretches were on average 2.6% from 12 measured ones, some of them on free surfaces. That failed our check, as it did no better between like cases than predicting no change. Against 10 measured levels of dangling bonds at Si and SiC under SiO₂, HSE06 was 0.58 eV off on average (28% of the gap). That failed our check, as it did no better between like cases than predicting no change. On Si its +1/0 levels were on average 0.31 eV too low (28%), and its 0/−1 levels 0.13 eV too high (12%). On SiC those of a C adatom over a second-layer C, which may not be the measured centre, were 2.01 eV too high (62%). Against 46 measured levels of main-group defects in bulk crystals, placed in the middle of such stacks' channels, HSE06 gave a value for 43, and was 0.13 eV off on average (7% of the gap). That missed our marks, but beat predicting no change between like cases. Against 24 measured levels of transition metals placed likewise, HSE06 was 0.18 eV off on average (13% of the gap). That passed our check. Against 9 measured levels in insulators, which are less surely assigned, HSE06 gave a value for 7, and was 0.54 eV off on average (8% of the insulator's calculated gap), mostly too low. That missed our marks, but beat predicting no change between like cases. Against 36 measured valence offsets at insulators, HSE06 was 0.73 eV off on average (36% of their size), mostly too low. That missed our marks, but beat predicting no change between like cases. HSE06's isotropic hyperfine couplings were a median of 22% from 9 measured ones. That missed our marks, but beat predicting no change between like cases. For Al₂O₃ on Si(001), the HSE06 barrier for holes from Si into amorphous Al₂O₃, as a mean over its interfaces, is 0.44 eV (14%) under the median of 4 laboratories' measurements, which span 0.8 eV. For Al₂O₃ on Si(001), the HSE06 barrier for electrons from the valence edge of Si into amorphous Al₂O₃, as a mean over its interfaces, is 0.74 eV (22%) under the median of 2 laboratories' measurements. On Al₂O₃ on Si(001): The disorder of so small a cell leaves a built-in field of about 0.7 V/nm in the film, in HSE06, which shifts its levels with depth."], "members": [{"member": "N", "note": "In HSE06's charge 0 the passivant isn't bonded to N256, as it is in the rest. A level between the two sorts moves the passivant, which may have a barrier. Bare: In HSE06 these atoms have left their sites in the clean stack, by up to 2.0 Å: in charge +1, Si94. The energies and levels of such a charge include that rearrangement. Bare: In charge +1 the atoms ended in different forms in HSE06 and r²SCAN, so part of their difference is one of structure. Bare: In HSE06's charge +1 the defect's rebonding has left Si98 short of a bond, about 5 Å away and 0.8 Å into the Si from interface 1, the upper (001) face of Si under Al₂O₃. A carrier on such an atom counts as staying at the defect, but the place given doesn't follow it there.", "HSE06": -0.38, "HISS": -0.23, "r²SCAN": -0.59}, {"member": "P", "note": "In HSE06 these two charges are never the lowest together. In HSE06's charge +2 and 0 the passivant isn't bonded to P256, as it is in the rest. A level between the two sorts moves the passivant, which may have a barrier. Bare: In HSE06 these atoms have left their sites in the clean stack, by up to 2.5 Å: in charge +1, O107. The energies and levels of such a charge include that rearrangement. Bare: In charge +1 the atoms ended in different forms in HSE06 and r²SCAN, so part of their difference is one of structure. Bare: In HSE06's charge +1 the stack has rebonded well beyond the defect, and an atom over 5 Å away has moved by over 1 Å. Its energy and levels include that rearrangement.", "HSE06": 0.02, "HISS": 0.18, "TASK": -0.14, "r²SCAN": -0.13}]}]}